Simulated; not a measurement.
{"formula": "SrBiS3", "space_group": "P2_12_12_1", "property": "electric field gradients and quadrupole couplings", "method": {"name": "r²SCAN+rVV10", "program": "dft", "known_error": "In our tests on 74 crystals, 83 quadrupole couplings of various elements lay typically 10% from the measured ones, and within 25% four times in five, though small ones can be far off."}, "notes": ["The gradients are for atoms at rest. Vzz is the tensor's principal value of largest size. A coupling is the size of eQVzz/h, for the isotope's tabulated quadrupole moment Q (Stone, IAEA, INDC(NDS)-0833, 2021, and for Bi arXiv:2503.19488). A site's number counts its element's sites in the structure's order. The gradients are calculated with harder PAW data than usual, which can change the gradients at elements other than Bi by about a tenth.", "Spin–orbit coupling is left out, which can move the gradients at and beside Bi. In our tests it moved some heavy elements' by next to nothing, and Bi's in Bi₂Se₃ by over half.", "The remaining notes are on the crystal's structure and ground state.", "The ground state's band edges weren't searched for again with spin–orbit coupling, so its gap with that may be too wide. The ground state's two gaps alone don't show whether spin–orbit coupling has inverted the bands.", "Without spin–orbit coupling, the gap in r²SCAN+rVV10 of a compound of Pb, Bi or Po can be far wider than the real one, as it is in PbTe and Bi₂Te₃.", "With spin–orbit coupling a gap in r²SCAN+rVV10 is usually too narrow, unless the bands are inverted, so it needn't be nearer the real one than the gap without."], "structure": {"cell": {"a": 4.084, "b": 15.244, "c": 32.129}, "sites": [["Sr", "4a", 0.1971, 0.0312, 0.0776], ["Sr", "4a", 0.2282, 0.9597, 0.2097], ["Sr", "4a", 0.2339, 0.121, 0.9546], ["Sr", "4a", 0.2517, 0.8112, 0.3276], ["Bi", "4a", 0.2271, 0.6997, 0.889], ["Bi", "4a", 0.229, 0.8013, 0.7715], ["Bi", "4a", 0.2307, 0.6279, 0.0147], ["Bi", "4a", 0.2332, 0.5504, 0.1391], ["S", "4a", 0.0547, 0.3048, 0.9087], ["S", "4a", 0.2049, 0.6351, 0.2756], ["S", "4a", 0.2075, 0.7594, 0.1665], ["S", "4a", 0.2073, 0.8344, 0.0494], ["S", "4a", 0.2142, 0.5411, 0.862], ["S", "4a", 0.217, 0.4691, 0.991], ["S", "4a", 0.2189, 0.9014, 0.9292], ["S", "4a", 0.2304, 0.9824, 0.8093], ["S", "4a", 0.2318, 0.3939, 0.1137], ["S", "4a", 0.2392, 0.6437, 0.7397], ["S", "4a", 0.242, 0.7738, 0.5395], ["S", "4a", 0.2462, 0.8288, 0.6428]], "relaxed_in": "r²SCAN+rVV10", "starting_structure": "a guess, made by putting other elements into another crystal's structure, and relaxing or resizing it with learned potentials"}, "values": {"sites": {"Sr1": {"Vzz_1e21_V_per_m2": 3.79, "asymmetry": 0.57, "isotope": "87Sr", "quadrupole_coupling_size_MHz": 27.9, "highest_NQR_line_MHz": 4.53}, "Sr2": {"Vzz_1e21_V_per_m2": 4.06, "asymmetry": 0.42, "isotope": "87Sr", "quadrupole_coupling_size_MHz": 29.9, "highest_NQR_line_MHz": 4.91}, "Sr3": {"Vzz_1e21_V_per_m2": 3.76, "asymmetry": 0.36, "isotope": "87Sr", "quadrupole_coupling_size_MHz": 27.7, "highest_NQR_line_MHz": 4.57}, "Sr4": {"Vzz_1e21_V_per_m2": -1.88, "asymmetry": 0.39, "isotope": "87Sr", "quadrupole_coupling_size_MHz": 13.8, "highest_NQR_line_MHz": 2.28}, "Bi1": {"Vzz_1e21_V_per_m2": -36.3, "asymmetry": 0.23, "Vzz_axis": "towards a neighbouring S", "isotope": "209Bi", "quadrupole_coupling_size_MHz": 371, "highest_NQR_line_MHz": 61.5}, "Bi2": {"Vzz_1e21_V_per_m2": 26.2, "asymmetry": 0.68, "Vzz_axis": "towards a neighbouring S", "isotope": "209Bi", "quadrupole_coupling_size_MHz": 268, "highest_NQR_line_MHz": 42.9}, "Bi3": {"Vzz_1e21_V_per_m2": -43.0, "asymmetry": 0.06, "Vzz_axis": "towards a neighbouring S", "isotope": "209Bi", "quadrupole_coupling_size_MHz": 438, "highest_NQR_line_MHz": 73.0}, "Bi4": {"Vzz_1e21_V_per_m2": -42.9, "asymmetry": 0.04, "Vzz_axis": "at 14° to its shortest bond (to S)", "isotope": "209Bi", "quadrupole_coupling_size_MHz": 438, "highest_NQR_line_MHz": 72.9}, "S1": {"Vzz_1e21_V_per_m2": -25.2, "asymmetry": 0.55, "isotope": "33S", "quadrupole_coupling_size_MHz": 42.2, "highest_NQR_line_MHz": 22.1}, "S2": {"Vzz_1e21_V_per_m2": -10.0, "asymmetry": 0.52, "isotope": "33S", "quadrupole_coupling_size_MHz": 16.8, "highest_NQR_line_MHz": 8.76}, "S3": {"Vzz_1e21_V_per_m2": -9.18, "asymmetry": 0.13, "isotope": "33S", "quadrupole_coupling_size_MHz": 15.4, "highest_NQR_line_MHz": 7.72}, "S4": {"Vzz_1e21_V_per_m2": -8.57, "asymmetry": 0.17, "isotope": "33S", "quadrupole_coupling_size_MHz": 14.4, "highest_NQR_line_MHz": 7.23}, "S5": {"Vzz_1e21_V_per_m2": 10.7, "asymmetry": 0.16, "isotope": "33S", "quadrupole_coupling_size_MHz": 17.9, "highest_NQR_line_MHz": 8.98}, "S6": {"Vzz_1e21_V_per_m2": 11.2, "asymmetry": 0.14, "isotope": "33S", "quadrupole_coupling_size_MHz": 18.7, "highest_NQR_line_MHz": 9.39}, "S7": {"Vzz_1e21_V_per_m2": -9.52, "asymmetry": 0.26, "isotope": "33S", "quadrupole_coupling_size_MHz": 16.0, "highest_NQR_line_MHz": 8.08}, "S8": {"Vzz_1e21_V_per_m2": -8.56, "asymmetry": 0.64, "isotope": "33S", "quadrupole_coupling_size_MHz": 14.4, "highest_NQR_line_MHz": 7.67}, "S9": {"Vzz_1e21_V_per_m2": 10.7, "asymmetry": 0.04, "isotope": "33S", "quadrupole_coupling_size_MHz": 17.9, "highest_NQR_line_MHz": 8.95}, "S10": {"Vzz_1e21_V_per_m2": 8.55, "asymmetry": 0.19, "isotope": "33S", "quadrupole_coupling_size_MHz": 14.4, "highest_NQR_line_MHz": 7.22}, "S11": {"Vzz_1e21_V_per_m2": 25.4, "asymmetry": 0.09, "isotope": "33S", "quadrupole_coupling_size_MHz": 42.7, "highest_NQR_line_MHz": 21.4}, "S12": {"Vzz_1e21_V_per_m2": 26.9, "asymmetry": 0.07, "isotope": "33S", "quadrupole_coupling_size_MHz": 45.2, "highest_NQR_line_MHz": 22.6}}}, "ground_state": {"method": "r²SCAN+rVV10", "program": "dft", "energy_above_hull_meV_per_atom": 0, "magnetic_order": "none"}, "notes_on_the_results": {"notes": ["By Löwdin's projections, Bi1's p orbital along the axis of Vzz holds 0.79 electrons, and the two across it 0.71 each on average; Bi3's p orbital along the axis of Vzz holds 0.80 electrons, and the two across it 0.71 each on average; Bi4's p orbital along the axis of Vzz holds 0.82 electrons, and the two across it 0.71 each on average. These counts move charge from anions to cations, so they compare only between sites with like neighbours, and to about 0.03 electron. In our tests an imbalance of under 0.2 electron followed the gradient poorly."]}, "run_times": {"this_property": ["r²SCAN+rVV10 single point with electric field gradients (80 atoms, 20 k-points, 800 eV cutoff): 18 min on 16 vCPUs (Intel Xeon).", "r²SCAN+rVV10 single point (80 atoms, 20 k-points): 3.9 min on 16 vCPUs (Intel Xeon).", "Together these used 5.9 vCPU-hours."]}}